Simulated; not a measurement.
{"formula": "Ca2Co3Ge5", "space_group": "C2/c", "property": "orbital make-up of the electronic states", "method": {"name": "r²SCAN, with Löwdin's projections of the states", "program": "our DFT code", "known_error": "In our tests on 61 crystals, our DFT code and VASP agreed within 0.05 eV on a centre and 1 point on a share nine times in ten, but another choice of orbitals often changes a share by 10 to 60% of itself, and typically moves a centre by 0.1 eV, or by 0.3 for an early metal's d and 0.7 for a metal's p."}, "notes": ["Our DFT code projects the states on free atoms' orbitals, made orthogonal by Löwdin's method, and our own script averages over energy, so counts and shares are approximate.", "A shell's centre is the mean energy of the middle 80% of its filled states, over all its element's atoms, and its marks are the means around their 10% and 90% points. Its count includes its share of the bonds, so a formally empty shell has one too.", "Energies are from the Fermi level, and states are counted down to −12 eV, or −17 for Ge 4s and Ge 4p. A shell may have gaps between its marks, so its centre is a mean and needn't be a level. Weight in a distant band can pull a mark far out, and the centre too.", "Densities of states are of both spins, and are converged to about 5%, except beside narrow peaks and in dips. Those at the Fermi level are averaged over about 0.1 eV, so beside a steep edge they take in its tail.", "The rest of the states lies in shells that aren't named, such as most elements' outer s, or in no orbital, as between the atoms. Most metals' empty p shells aren't projected on, so their neighbours' counts and shares take in part of that weight.", "The empty d shell of Ca is projected on for the shares, and not for the counts.", "The d shell of Ca is wide enough to take in part of the neighbours' states, so its weight at the Fermi level can be too high.", "The remaining notes are on the crystal's structure and ground state.", "r²SCAN puts the magnetic metals Cr, Fe and Co too low in energy beside many of their compounds, so one that has been made can seem unstable, most of all where that element is among its competing phases.", "r²SCAN can give a metal moments that are too large, or that the real one lacks, and can choose the wrong order."], "caution": "The crystal's structure or ground state is in some doubt; see the notes after the results.", "values": {"filled_shells": {"Co 3d": {"electrons_per_atom": 8.0, "centre_eV": -1.65, "lower_mark_eV": -3.4, "upper_mark_eV": -0.6}, "Ge 4s": {"electrons_per_atom": 1.5, "centre_eV": -8.76, "lower_mark_eV": -11.5, "upper_mark_eV": -4.1}, "Ge 4p": {"electrons_per_atom": 3.1, "centre_eV": -3.35, "lower_mark_eV": -7.4, "upper_mark_eV": -0.9}}, "states_at_the_fermi_level_per_eV_per_atom": 0.34, "mean_states_per_eV_per_atom_in_ranges_from_the_fermi_level": {"−1.5 to 0 eV": 1.06, "−0.3 to 0 eV": 0.48, "0 to 0.3 eV": 0.33, "0 to 1.5 eV": 0.38}, "shares_at_the_fermi_level_percent": {"Co 3d": 50, "Ge 4p": 30, "Ca 3d": 11, "Ge 4s": 4, "the rest": 6}, "states_at_the_fermi_level_per_eV_per_atom_of_its_element": {"Ca 3d": 0.19, "Co 3d": 0.56, "Ge 4s": 0.026, "Ge 4p": 0.2}}, "structure": {"cell": {"a": 10.962, "b": 12.039, "c": 5.676, "beta": 119.28}, "sites": [["Ca", "8f", 0.2341, 0.1397, 0.2389], ["Co", "4e", 0, 0.5075, 0.25], ["Co", "8f", 0.0935, 0.1389, 0.6155], ["Ge", "4e", 0, 0.0065, 0.25], ["Ge", "4e", 0, 0.2714, 0.25], ["Ge", "4e", 0, 0.7169, 0.25], ["Ge", "8f", 0.169, 0.409, 0.1734]], "relaxed_in": "r²SCAN", "starting_structure": "a calculated one from the Alexandria database"}, "ground_state": {"method": "r²SCAN", "program": "our DFT code", "energy_above_hull_meV_per_atom": 30, "magnetic_order": "antiferromagnetic", "kind_of_order_is_decided_in_this_method": false}, "notes_on_the_results": {"notes": ["Within 1.5 eV of the Fermi level the density of states, per eV and atom and averaged over about 0.1 eV, is highest (1.62) at −1.25 eV. It stays above half of that from −1.98 to −0.48 eV, which reaches beyond those 1.5 eV. Within 1.5 eV of the Fermi level it is lowest (0.32) at +0.20 eV.", "The remaining notes are on the crystal's structure and ground state.", "The magnetic order is undecided, since the lowest states are too close to rank with confidence."]}, "run_times": {"this_property": ["Our DFT code, r²SCAN single point with density of states, 2 runs (40 atoms, 105 k-points, 540-point k-mesh for the density of states, spin-polarised): 21 to 47 min each on 16 vCPUs.", "Of these, the runs added for the analysis of the shells (methods run: r²SCAN) used 5.6 vCPU-hours.", "Of these, the runs added for the analysis of the Fermi level (methods run: r²SCAN) used 12 vCPU-hours.", "A calculation may also rest on runs that weren't added for it."]}}